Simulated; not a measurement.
{"formula": "K6Pb2O5", "space_group": "P-1", "property": "orbital make-up of the electronic states", "method": {"name": "r²SCAN, with Löwdin's projections of the states", "program": "our DFT code", "known_error": "In our tests on 61 crystals, our DFT code and VASP agreed within 0.05 eV on a centre and 1 point on a share nine times in ten, but another choice of orbitals often changes a share by 10 to 60% of itself, and typically moves a centre by 0.1 eV, or by 0.3 for an early metal's d and 0.7 for a metal's p."}, "notes": ["Our DFT code projects the states on free atoms' orbitals, made orthogonal by Löwdin's method, and our own script averages over energy, so counts and shares are approximate.", "A shell's centre is the mean energy of the middle 80% of its filled states, over all its element's atoms, and its marks are the means around their 10% and 90% points. Its count includes its share of the bonds, so a formally empty shell has one too.", "What a shell has below the lowest energy that is counted, as in the 2s bands of N, O and F, is left out, so its count can be short.", "Energies are from the valence-band top, and states are counted down to −12 eV, or −17 for K 3p and Pb 6s. A shell may have gaps between its marks, so its centre is a mean and needn't be a level. Weight in a distant band can pull a mark far out, and the centre too.", "The shares of the highest filled and the lowest empty state are means over any states that are degenerate with them. Those within 0.3 eV can differ, since a flatter band nearby can outweigh that state.", "These states are calculated without spin–orbit coupling, which would split Pb 6p.", "The remaining notes are on the crystal's structure and ground state.", "The gap in r²SCAN is typically 20 to 30% too narrow, by our tests."], "caution": "Some of these results are doubtful; see the notes after them.", "structure": {"cell": {"a": 6.408, "b": 7.6, "c": 12.455, "alpha": 78.82, "beta": 84.11, "gamma": 87.73}, "sites": [["K", "2i", 0.0678, 0.3928, 0.1349], ["K", "2i", 0.0906, 0.8672, 0.1246], ["K", "2i", 0.185, 0.0507, 0.3771], ["K", "2i", 0.1958, 0.5122, 0.378], ["K", "2i", 0.2771, 0.7005, 0.6254], ["K", "2i", 0.4198, 0.407, 0.8835], ["Pb", "2i", 0.2569, 0.2103, 0.6363], ["Pb", "2i", 0.4116, 0.8704, 0.8543], ["O", "2i", 0.0147, 0.242, 0.5265], ["O", "2i", 0.1173, 0.3827, 0.743], ["O", "2i", 0.1467, 0.9483, 0.7446], ["O", "2i", 0.245, 0.6735, 0.9777], ["O", "2i", 0.4212, 0.3067, 0.2422]], "relaxed_in": "r²SCAN", "starting_structure": "a calculated one from the Materials Project"}, "values": {"filled_shells": {"K 3p": {"electrons_per_atom": 5.9, "centre_eV": -13.04, "lower_mark_eV": -13.5, "upper_mark_eV": -12.7}, "Pb 6s": {"electrons_per_atom": 1.5, "centre_eV": -6.42, "lower_mark_eV": -6.8, "upper_mark_eV": -1.9}, "Pb 6p": {"electrons_per_atom": 1.5, "centre_eV": -1.86, "lower_mark_eV": -2.6, "upper_mark_eV": -0.3}, "O 2p": {"electrons_per_atom": 5.1, "centre_eV": -1.2, "lower_mark_eV": -2.8, "upper_mark_eV": -0.4}}, "shares_within_0.3_eV_of_the_valence_band_top_percent": {"O 2p": 71, "Pb 6p": 12, "Pb 6s": 9, "the rest": 8}, "shares_within_0.3_eV_of_the_conduction_band_bottom_percent": {"Pb 6p": 26, "O 2p": 16, "Pb 6s": 1, "the rest": 57}, "shares_of_the_highest_filled_state_percent": {"O 2p": 68, "Pb 6p": 14, "Pb 6s": 11, "the rest": 7}, "shares_of_the_lowest_empty_state_percent": {"Pb 6p": 22, "O 2p": 15, "the rest": 63}}, "ground_state": {"method": "r²SCAN", "program": "our DFT code", "energy_above_hull_meV_per_atom": 0, "magnetic_order": "none"}, "notes_on_the_results": {"notes": ["The highest energy at which K 3p holds most of the states is −12.56 eV, and the next band begins 5.80 eV above that.", "The rest of the states lies in shells that aren't named, such as most elements' outer s, or in no orbital, as between the atoms. At the conduction-band bottom it is so large that the named shells are a poor description. Most metals' empty p shells aren't projected on, so their neighbours' counts and shares take in part of that weight."]}, "run_times": {"this_property": ["Our DFT code, r²SCAN single point with density of states (26 atoms, 48 k-points, 360-point k-mesh for the density of states): 1.9 min on 16 vCPUs (AMD EPYC)."]}}